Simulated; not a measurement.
{"formula": "C16H10HgN4S4", "space_group": "C2", "property": "relaxed structure and formation energy", "method": {"name": "r²SCAN+rVV10", "program": "dft", "known_error": "On molecular and organic crystals with hydrogen in our tests, none with a Hubbard U, it put 14 formation energies 0.1 eV per atom below their measured enthalpies, and made volumes 5% too small, on average. Its competing phases and elements may have used any of our builds. Put on one zero, their energies agreed within 0.13 meV per atom in nine of ten, but about one magnetic run in fifty ended in another state."}, "notes": ["The values with spin–orbit coupling rest on a further run, with no atom moved. All the others leave it out.", "The hull is built from a list of measured and predicted phases of these elements, in the same method. Most of those were relaxed by a learned potential and then loosely by DFT, which in a few left the potential's cell as it was.", "The formation energy leaves out zero-point energy, which matters with so much hydrogen.", "The cohesive energy is relative to free atoms, and not to free molecules.", "An organic compound can lie far above the hull and still keep, since its bonds change only over high barriers.", "The groups are judged by their atoms' distances, and leave out bonds to metals.", "A label such as C1 counts that element's sites, in the structure's order.", "Our list of phases has no other structure of this formula, so none was compared.", "In a crystal of molecules, the gap in r²SCAN+rVV10 was typically 35 to 45% narrower than by G₀W₀ in our tests."], "structure": {"cell": {"a": 22.674, "b": 4.938, "c": 8.011, "beta": 108.87}, "sites": [["Hg", "2a", 0, -0.0099, 0], ["C", "4c", 0.0619, 0.2438, 0.3523], ["C", "4c", 0.1253, 0.5564, 0.3137], ["C", "4c", 0.1306, 0.701, 0.0228], ["C", "4c", 0.1512, 0.7297, 0.2066], ["C", "4c", 0.1528, 0.8728, 0.9196], ["C", "4c", 0.1955, 0.9282, 0.2852], ["C", "4c", 0.1958, 0.0733, -0.0017], ["C", "4c", 0.2176, 0.0987, 0.1812], ["N", "4c", 0.08, 0.3726, 0.2333], ["N", "4c", 0.1432, 0.5774, 0.4872], ["H", "4c", 0.0978, 0.541, 0.9627], ["H", "4c", 0.1369, 0.8498, 0.7774], ["H", "4c", 0.2119, 0.9492, 0.4276], ["H", "4c", 0.2132, 0.2077, 0.9177], ["H", "4c", 0.252, 0.2511, 0.2434], ["S", "4c", 0.0059, 0.9921, 0.3009], ["S", "4c", 0.1026, 0.3598, 0.5619]], "relaxed_in": "r²SCAN+rVV10", "before_relaxation": {"source": "a measured one from the Crystallography Open Database", "space_group": "C2", "cell": {"a": 23.066, "b": 5.003, "c": 8.022, "beta": 108.87}, "sites": [["Hg", "2a", 0, 0, 0], ["C", "4c", 0.0619, 0.2499, 0.3498], ["C", "4c", 0.1238, 0.5585, 0.3124], ["C", "4c", 0.1296, 0.704, 0.022], ["C", "4c", 0.1498, 0.7291, 0.2051], ["C", "4c", 0.1525, 0.8728, 0.9198], ["C", "4c", 0.1935, 0.9258, 0.2845], ["C", "4c", 0.1953, 0.0677, 0.0002], ["C", "4c", 0.2165, 0.0912, 0.1838], ["N", "4c", 0.079, 0.3789, 0.2311], ["N", "4c", 0.1417, 0.5766, 0.4869], ["H", "4c", 0.1002, 0.5712, 0.9668], ["H", "4c", 0.1387, 0.8547, 0.7952], ["H", "4c", 0.2073, 0.9449, 0.409], ["H", "4c", 0.2102, 0.1852, 0.9303], ["H", "4c", 0.2467, 0.2209, 0.2389], ["S", "4c", 0.006, 0.999, 0.2984], ["S", "4c", 0.1014, 0.3598, 0.5595]]}}, "values": {"formation_energy_eV_per_atom": 0.062, "energy_above_hull_meV_per_atom": 232, "cohesive_energy_eV_per_atom": 5.05, "band_gap_eV": 2.69, "gap_is_direct": true, "least_direct_gap_eV": 2.69, "density_g_per_cm3": 2.3, "volume_Å3_per_atom": 12.13, "magnetic_order": "none", "formation_energy_with_spin_orbit_eV_per_atom": 0.062, "band_gap_with_spin_orbit_eV": 2.69, "least_direct_gap_with_spin_orbit_eV": 2.69, "covalent_groups_of_non_metals_per_formula_unit": {"C8H5N2S2": 2}, "dimensions_of_bonding": 0, "is_polar": true, "nearest_neighbours_Å": {"C–H": 1.08, "C–N": 1.32, "C–C": 1.39, "N–S": 1.65, "C–S": 1.73, "Hg–S": 2.37}, "neighbours": {"Hg": "2 S at 2.37 Å (180° apart) and 2 N at 2.86 Å [HgS₂N₂, with angles of 61, 97, 119 and 180°]", "C1": "1 N at 1.32 Å and 2 S at 1.73 Å", "C2": "2 N at 1.32 and 1.37 Å and 1 C at 1.46 Å", "C3, C5, C6, C7 and C8": "1 H at 1.08 Å and 2 C at 1.39 to 1.40 Å (C–C–C 120°)", "C4": "3 C (2 at 1.40 and 1 at 1.46 Å)", "N1": "2 C at 1.32 and 1.37 Å (110° apart) and 1 Hg at 2.86 Å", "N2": "1 C at 1.32 Å and 1 S at 1.65 Å (C–N–S 108°)", "H1, H2, H3, H4 and H5": "1 C at 1.08 Å", "S1": "1 C at 1.73 Å and 1 Hg at 2.37 Å (C–S–Hg 92°)", "S2": "1 N at 1.65 Å and 1 C at 1.73 Å (N–S–C 93°)"}, "shortest_distances_of_other_pairs_Å": {"Hg–C": 2.99}, "lowest_mixture_of_other_formulas": [{"formula": "C", "share_of_atoms": 0.429}, {"formula": "(NH4)2S5", "space_group": "P2_1/c", "share_of_atoms": 0.214, "formation_energy_eV_per_atom": -0.3, "structure_is_from": "the Materials Project"}, {"formula": "(NH4)2S", "space_group": "Fm-3m", "share_of_atoms": 0.157, "formation_energy_eV_per_atom": -0.377, "structure_is_from": "OQMD"}, {"formula": "C3H6N6", "space_group": "P2_1/c", "share_of_atoms": 0.143, "formation_energy_eV_per_atom": -0.23}, {"formula": "HgS", "space_group": "P3_221", "share_of_atoms": 0.057, "formation_energy_eV_per_atom": -0.242, "structure_is_from": "the Materials Project"}], "energy_above_that_mixture_meV_per_atom": 232}, "measured": ["Measured at 105 K: a = 23.066 Å, b = 5.003 Å, c = 8.022 Å and β = 108.87° (Acta Crystallographica C, 2005; COD 2014973). The relaxed volume is 3.1% smaller. In the measured cell, the relaxed fractional coordinates put every atom but H within 0.06 Å of its measured place, and every H within 0.20 Å. A measured place of H is often rough, above all where it was found with X-rays, which hardly see H and put it too near the atom that it is bonded to.", "Measured: volume 12.51 Å³/atom (105 K, diffraction)."], "notes_on_the_results": {"notes": ["DFT reaches this structure both by itself and after a learned potential has taken the relaxation's first steps. No distortion of lower symmetry was looked for, except any that an order of spins or orbitals brings, so the crystal may be unstable against one.", "The strongest bonds, judged by their lengths, form separate HgC₁₆N₄H₁₀S₄ groups, and the shortest contact between those is H–H at 2.62 Å. Between atoms other than H it is Hg–C at 3.24 Å.", "The formation energy is relative to solid Hg, graphite, N₂ molecules, H₂ molecules and orthorhombic S₈.", "No moments survive from a start with parallel spins.", "The band gap is direct, at the zone-boundary point k = (0.5, 0.5, 0). Here k is in the reciprocal axes of the conventional cell."]}, "run_times": {"relaxation_and_ground_state": ["The learned potential PET-MAD, first guess at the structure, which DFT may not use (35 atoms): 29 s on 4 vCPUs (AMD EPYC).", "r²SCAN+rVV10 single point, 2 runs (35 atoms, spin-polarised): 13 s (25 k-points) and 14 s (30 k-points) on 16 vCPUs (AMD EPYC).", "r²SCAN+rVV10 single point (35 atoms, 15 k-points): 15 s on 4 vCPUs (AMD EPYC).", "r²SCAN+rVV10 relaxation, 4 runs (35 atoms): from 14 s (15 k-points, 6 steps) to 29 s (25 k-points, 12 steps) on 16 vCPUs (AMD EPYC), summing to 81 s.", "r²SCAN+rVV10 single point with band energies, 3 runs (35 atoms, 30 k-points): from 13 s (bands at 75 k-points) to 16 s (bands at 15 k-points) on 16 vCPUs (AMD EPYC), summing to 43 s.", "r²SCAN+rVV10+SOC single point with band energies (35 atoms, 15 k-points, bands at 13 k-points): 17 s on 16 vCPUs (AMD EPYC).", "Together these used 48 vCPU-minutes."]}}